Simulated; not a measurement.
{"formula": "PuGa2", "space_group": "P6/mmm", "property": "electric field gradients and quadrupole couplings", "method": {"name": "r²SCAN", "program": "dft", "known_error": "In our tests on 74 crystals, none a known magnet or with a U, 83 quadrupole couplings lay typically 10% from the measured ones, but small ones can be far off, and in four salts with nearly degenerate d orbitals Fe's Mössbauer splittings were mostly 1.6 to 3 times too large."}, "notes": ["The gradients are for atoms at rest. Vzz is the tensor's principal value of largest size. A coupling is the size of eQVzz/h, for the isotope's tabulated quadrupole moment Q (Stone, IAEA, INDC(NDS)-0833, 2021).", "Spin–orbit coupling is left out, which can move the gradients at and beside Pu. In our tests it moved some heavy elements' by next to nothing, and Bi's in Bi₂Se₃ by over half.", "The gradients are those of the magnetic state, whose order, uneven filling of the orbitals or slight distortion can give a site a gradient or an asymmetry that the structure's symmetry forbids. Where it makes a site's atoms differ, the largest is given. An NQR line leaves out the hyperfine field of that order, which would split it.", "The remaining notes are on the crystal's structure and ground state.", "A real form can lie above another if it is made at high pressure or temperature. DFT can also misrank two forms, as r²SCAN puts rutile above anatase, and hcp Co above bcc.", "A partly filled 5f shell has several states in r²SCAN, and a calculation can end in one that is up to 0.1 eV per atom above the lowest, with another gap and another ranking of the magnetic orders. In our tests, r²SCAN's volumes for metals with moments on plutonium ran from 6% too small to 10% too large.", "The ground state's moments on plutonium are the spins alone, without the orbital moments that spin–orbit coupling brings. The real moments on plutonium, and their order, may be quite different, and in many such metals they vanish.", "DFT can miss strong correlation in the 5f bands of plutonium, so the real states at the Fermi level may be quite different.", "r²SCAN can give a metal moments that are too large, or that the real one lacks, and can choose the wrong order."], "caution": "The crystal's structure or ground state is in some doubt; see the notes after the results.", "structure": {"cell": {"a": 4.215, "c": 4.282}, "sites": [["Pu", "1a", 0, 0, 0], ["Ga", "2d", "1/3", "2/3", 0.5]], "relaxed_in": "r²SCAN", "starting_structure": "a measured one from the Crystallography Open Database"}, "values": {"sites": {"Pu": {"Vzz_1e21_V_per_m2": null}, "Ga": {"Vzz_1e21_V_per_m2": 0.4, "asymmetry": 0.0, "Vzz_axis": "along c", "isotope": "69Ga", "quadrupole_coupling_size_MHz": 1.67, "highest_NQR_line_MHz": 0.835}}}, "ground_state": {"method": "r²SCAN", "program": "dft", "energy_above_hull_meV_per_atom": 6, "magnetic_order": "ferromagnetic", "kind_of_order_is_decided_in_this_method": false}, "notes_on_the_results": {"notes": ["In 10²¹ V/m², Vzz comes out as +2.08 (asymmetry 0.00) at Pu. That isn't given as a value, since the f shell may be partly filled, and this calculation can't be relied on for which of its orbitals are filled.", "By Löwdin's projections, Ga's p orbital along the axis of Vzz holds 0.79 electrons, and the two across it 0.72 each on average. These counts move charge from anions to cations, so they compare only between sites with like neighbours, and to about 0.03 electron. In our tests an imbalance of under 0.2 electron followed the gradient poorly.", "The remaining notes are on the crystal's structure and ground state.", "Started from a learned potential's guess instead, DFT relaxes the crystal into another form, with space group P6/mmm and 20.30 Å³ per atom, which is 6 meV per atom lower.", "The crystal lies 6 meV per atom above another structure of this formula, one from the Materials Project in space group P6/mmm too, with much the same sites but 8% smaller in volume.", "The magnetic order is undecided, since the states that were compared may fill their orbitals differently."]}, "run_times": {"this_property": ["r²SCAN single point with electric field gradients (3 atoms, 18,954 k-points, spin-polarised): 59 s on 16 vCPUs (AMD EPYC).", "r²SCAN single point with electric field gradients (3 atoms, 19×19×19 k-mesh, spin-polarised): 74 s on 4 vCPUs (AMD EPYC).", "r²SCAN single point (3 atoms, 16×16×16 k-mesh, spin-polarised): 69 s on 4 vCPUs (AMD EPYC).", "Together these used 25 vCPU-minutes."]}}